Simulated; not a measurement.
{"formula": "RbKNaBi", "space_group": "P6_3mc", "property": "effective masses", "method": {"name": "r²SCAN+rVV10 without spin–orbit coupling or phonons, as the bare bands' conductivity masses, averaged over each edge's carriers at 300 K", "program": "The DFT code and BoltzTraP2 26.3.1", "known_error": "In our tests on two lead chalcogenides, of whose gaps spin–orbit coupling takes much, masses without it were about four times the measured ones or more."}, "notes": ["A carrier's mass is the harmonic mean over directions.", "The distance to the next band is the least at one k-point, among the states within 0.1 eV of the edge.", "Spin–orbit coupling splits a degenerate valence top, and can make the holes' density-of-states mass lighter.", "The remaining notes are on the crystal's structure and ground state.", "Without spin–orbit coupling, the gap in r²SCAN+rVV10 of a compound of Pb, Bi or Po can be far wider than the real one, as it is in PbTe and Bi₂Te₃.", "With spin–orbit coupling a gap in r²SCAN+rVV10 is usually too narrow, so it needn't be nearer the real one than the gap without."], "caution": "Some of these results are doubtful; see the notes after them.", "structure": {"cell": {"a": 5.735, "c": 11.432}, "sites": [["Rb", "2b", "1/3", "2/3", 0], ["K", "2b", "1/3", "2/3", 0.3282], ["Na", "2a", 0, 0, 0.1701], ["Bi", "2b", "1/3", "2/3", 0.6665]], "relaxed_in": "r²SCAN+rVV10", "starting_structure": "a calculated one from the Open Quantum Materials Database"}, "values": {"electron_mass_mₑ": 0.11, "electron_masses_by_direction_mₑ": {"in the ab plane": 0.1, "along c": 0.14}, "electron_density_of_states_mass_mₑ": 0.1, "effective_density_of_conduction_states_at_300_K_per_cm3": 8.4e+17, "conduction_bottom_at": "Γ", "distance_to_the_next_conduction_band_eV": 1.68, "hole_mass_mₑ": 1.8, "hole_masses_by_direction_mₑ": {"in the ab plane": 1.5, "along c": 3.6}, "hole_density_of_states_mass_mₑ": 3.0, "effective_density_of_valence_states_at_300_K_per_cm3": 1.3e+20, "valence_top_at": "Γ", "distance_to_the_next_valence_band_eV": 0.0}, "ground_state": {"method": "r²SCAN+rVV10", "program": "dft", "energy_above_hull_meV_per_atom": 6, "magnetic_order": "none"}, "notes_on_the_results": {"notes": ["Spin–orbit coupling, which is left out, takes much of HSE06's gap, so the real masses may be far from these, and even several times lighter.", "Two bands meet at the valence top, to within 5 meV.", "With spin–orbit coupling HSE06 leaves little or no gap, so the real crystal may be a semimetal without these band edges."]}, "run_times": {"this_property": ["r²SCAN+rVV10 single point with band energies, 2 runs (8 atoms, 108 k-points): 22 s (bands at 23 k-points) and 32 s (bands at 24 k-points) on 4 vCPUs (Intel Xeon).", "r²SCAN+rVV10 single point with band energies, 4 runs (8 atoms, 108 k-points): from 11 s (bands at 86 k-points) to 31 s (bands at 320 k-points) on 16 vCPUs (Intel Xeon), summing to 82 s.", "BoltzTraP2, band interpolation and Boltzmann transport (8 atoms, 6 bands, 212 irreducible k-points): 16 s on 4 vCPUs (AMD EPYC).", "Together these used 27 vCPU-minutes."]}}